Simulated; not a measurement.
{"formula": "TiZn2Si", "space_group": "P4/mmm", "property": "relaxed structure and formation energy", "method": {"name": "r²SCAN", "program": "dft", "known_error": "On alloys and other crystals with few anions or none in our tests, it missed measured formation enthalpies by 0.05 eV per atom and volumes by 1.5% on average. Its competing phases and elements may have used any of our builds. Put on one zero, their energies agreed within 0.13 meV per atom in nine of ten, but about one magnetic run in fifty ended in another state."}, "notes": ["A learned potential took the relaxation's first steps, and DFT finished it. No distortion of lower symmetry was looked for, except any that an order of spins or orbitals brings, so the crystal may be unstable against one.", "The hull is built from a list of measured and predicted phases of these elements, in the same method. Most of those were relaxed by a learned potential and then loosely by DFT, which in a few left the potential's cell as it was.", "In our tests the cohesive energies of 22 transition metals missed by 0.4 eV per atom on average, and a compound carries its elements' errors in proportion.", "The states at the Fermi level are averaged over about 0.1 eV.", "The formation energy is relative to ω-Ti (lower in r²SCAN than its usual form), hcp Zn and diamond Si.", "Our list of phases has no other structure of this formula, so none was compared."], "structure": {"cell": {"a": 3.76, "c": 3.966}, "sites": [["Ti", "1a", 0, 0, 0], ["Zn", "2e", 0, 0.5, 0.5], ["Si", "1c", 0.5, 0.5, 0]], "relaxed_in": "r²SCAN", "before_relaxation": {"source": "a calculated one from the Alexandria database", "space_group": "P4/mmm", "cell": {"a": 3.78, "c": 4.031}, "sites": [["Ti", "1a", 0, 0, 0], ["Zn", "2e", 0, 0.5, 0.5], ["Si", "1c", 0.5, 0.5, 0]]}}, "values": {"formation_energy_eV_per_atom": -0.33, "energy_above_hull_meV_per_atom": 67, "cohesive_energy_eV_per_atom": 3.4, "band_gap_eV": 0.0, "states_at_fermi_level_per_eV_per_atom": 0.26, "unenhanced_sommerfeld_coefficient_mJ_per_K2_per_mol_of_atoms": 0.61, "density_g_per_cm3": 6.12, "volume_Å3_per_atom": 14.02, "magnetic_order": "none", "dimensions_of_bonding": 3, "is_polar": false, "nearest_neighbours_Å": {"Ti–Si": 2.66, "Zn–Zn": 2.66}, "neighbours": {"Ti": "4 Si at 2.66 Å and 8 Zn at 2.73 Å [cuboctahedron]", "Zn": "4 Zn at 2.66 Å, 4 Ti at 2.73 Å and 4 Si at 2.73 Å [cuboctahedron]", "Si": "4 Ti at 2.66 Å and 8 Zn at 2.73 Å [cuboctahedron]"}, "shortest_distances_of_other_pairs_Å": {"Ti–Ti": 3.76, "Si–Si": 3.76}, "lowest_mixture_of_other_formulas": [{"formula": "TiSi", "space_group": "Pnma", "share_of_atoms": 0.5, "formation_energy_eV_per_atom": -0.796, "structure_is_from": "the Materials Project"}, {"formula": "Zn", "share_of_atoms": 0.5}], "energy_above_that_mixture_meV_per_atom": 67}, "notes_on_the_results": {"notes": ["No lower state came from starting with parallel or opposed spins."]}, "run_times": {"relaxation_and_ground_state": ["The learned potential PET-MAD, first guess at the structure, which DFT may not use (4 atoms): 15 s on 4 vCPUs (AMD EPYC).", "r²SCAN single point, 11 runs: from 6 s (4 atoms, 600 k-points, light settings) to 13 s (8 atoms, 384 k-points, spin-polarised, light settings) on 4 vCPUs (AMD EPYC), summing to 88 s.", "r²SCAN relaxation (4 atoms, 640 k-points, 5 steps): 9 s on 4 vCPUs (AMD EPYC).", "r²SCAN relaxation (4 atoms, 3,718 k-points, 4 steps): 12 s on 16 vCPUs (AMD EPYC).", "r²SCAN single point with band energies (4 atoms, 768 k-points, bands at 343 k-points): 11 s on 4 vCPUs (AMD EPYC).", "Together these used 11 vCPU-minutes."]}}